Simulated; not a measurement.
{"formula": "MgZnSe2", "space_group": "Cm", "property": "point defect", "of": {"defect": "Mg on Zn's site", "site": ["Zn", "2a", 0.4944, 0, 0.492]}, "method": {"name": "DD-RSH-CAM supercell at one k-point, with the atoms held where r²SCAN+rVV10 left them after a search in PBEsol, and corrected for its size", "program": "VASP 6.6.1, with our DFT code for the band gap and the permittivities, and pydefect 0.10.1 for the correction", "known_error": "This sort of defect wasn't checked systematically, but donors' levels deeper than 0.1 eV were 0.4 eV from measured ones on average, and anion vacancies' 0.2 eV."}, "notes": ["Charges from +2 to −2 were calculated, in a supercell of 48 atoms whose images lie 10.8 Å apart. There, at one mean-value k-point, away from Γ, VASP relaxed 15 defect structures with PBEsol, and then, with r²SCAN+rVV10, the best at each charge that the defect held. A relaxation stops, often at its first step in the second functional, once it is predicted to gain under 4 meV more in the first or 8 meV in the second, and that gain is counted. One that runs out of steps may have up to 50 meV left. The size correction (after Kumagai and Oba) uses a static permittivity of 7.8 to 8.1 by axis. Of two sites it is on the one that is lowest at a charge of 0, by 0.00 eV in PBEsol. Its other charges were started only there, and on another site its levels may differ.", "An electron that might trap itself beside it wasn't sought. Only the nearest neighbours are listed, so longer bonds may be left out.", "The remaining notes are on the crystal's structure and ground state.", "The gap in r²SCAN+rVV10 is typically 20 to 30% too narrow, by our tests."], "caution": "Some of these results are doubtful; see the notes after them.", "structure": {"cell": {"a": 13.558, "b": 4.078, "c": 7.106, "beta": 99.82}, "sites": [["Mg", "2a", 0, 0, 0], ["Mg", "2a", 0.2461, 0, 0.7402], ["Zn", "2a", 0.4944, 0, 0.492], ["Zn", "2a", 0.7483, 0, 0.2495], ["Se", "2a", 0.1913, 0, 0.0683], ["Se", "2a", 0.4371, 0, 0.8005], ["Se", "2a", 0.6781, 0, 0.5452], ["Se", "2a", 0.932, 0, 0.3161]], "relaxed_in": "r²SCAN+rVV10", "starting_structure": "a calculated one from the Alexandria database"}, "values": {"host_band_gap_eV": 3.78, "stable_charges": [0], "transition_levels": []}, "ground_state": {"method": "r²SCAN+rVV10", "program": "our DFT code", "energy_above_hull_meV_per_atom": 26, "magnetic_order": "none"}, "notes_on_the_results": {"notes": ["VASP then ran DD-RSH-CAM on two of the defect's structures and on the perfect cell, with the atoms held. Those are the states that were stable in r²SCAN or might become so, and the hybrid hasn't tested any other charge. The valence-band top is the perfect cell's highest level, moved by r²SCAN's step from its k-point to the true top, and the gap of 3.8 eV is DD-RSH-CAM's by our DFT code. DD-RSH-CAM's share of exact exchange falls from 100% at short range to 19% at long range, which is the inverse of the crystal's electronic permittivity, and is half way between at 0.4 Å.", "The defect is neutral at every Fermi level, with no level found in the gap. No positive state was found to be stable in the gap (though the crossing (+2/0) lies only 0.08 eV inside the valence band). No negative state was found to be stable in the gap.", "Counting from the valence-band top, the study from r²SCAN+rVV10's energies, in HSE06's gap of 3.0 eV, has no level in the gap.", "At a charge of 0, it has 4 Se at 2.55 Å, where Zn had 4 Se at 2.46 Å.", "At a charge of +2, DD-RSH-CAM leaves a force of 0.8 eV/Å, net of any in the perfect cell, on an atom of a localised state that misses being stable by 0.15 eV, so that state might gain up to some tenths of an eV by relaxing.", "Another form of this crystal is 2 meV per atom lower, so this one may be unstable to a distortion that this supercell can't hold."]}, "run_times": {"this_property": ["Our DFT code, r²SCAN DFPT permittivity and Born charges with their ground state (8 atoms, 80 k-points, further k-points of its own for the field's response): 27 s on 16 vCPUs (AMD EPYC).", "Our DFT code, RPA@r²SCAN dielectric matrix at one q-point with its ground state (8 atoms, 4 k-points, 807 empty bands, 150 eV screening cutoff): 16 s on 16 vCPUs (AMD EPYC).", "Our DFT code, DD-RSH-CAM single point (8 atoms, 64 k-points): 66 s on 16 vCPUs (AMD EPYC).", "Our DFT code, r²SCAN single point, 2 runs (8 atoms): 10 s (60 k-points) and 20 s (225 k-points) on 4 vCPUs (AMD EPYC).", "Our DFT code, r²SCAN single point with band energies, 3 runs (8 atoms): from 9 s (60 k-points, bands at 5 k-points) to 26 s (96 k-points, bands at 4 k-points) on 4 vCPUs, summing to 60 s.", "Our DFT code, HSE06 single point (8 atoms, 64 k-points): 33 s on 16 vCPUs (AMD EPYC).", "Our DFT code, r²SCAN DFPT Γ-point phonons, permittivity and Born charges with their ground state (8 atoms, 80 k-points, further k-points of its own for the field's response): 43 s on 16 vCPUs (AMD EPYC).", "pydefect, finite-size charge corrections, 16 runs: 2 to 3 s each on 4 vCPUs, summing to 33 s.", "Its runs, timed or not, include those on the perfect crystal, and the semilocal search for the defect's structures."]}}